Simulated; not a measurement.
{"formula": "Hf3Fe2Co", "space_group": "P4/mmm", "property": "electric field gradients and quadrupole couplings", "method": {"name": "r²SCAN", "program": "dft", "known_error": "In our tests on 74 crystals, none a known magnet or with a U, 83 quadrupole couplings lay typically 10% from the measured ones, but small ones can be far off, and in four salts with nearly degenerate d orbitals Fe's Mössbauer splittings were mostly 1.6 to 3 times too large."}, "notes": ["The gradients are for atoms at rest. Vzz is the tensor's principal value of largest size. A coupling is the size of eQVzz/h, for the isotope's tabulated quadrupole moment Q (Stone, IAEA, INDC(NDS)-0833, 2021). A site's number counts its element's sites in the structure's order.", "Spin–orbit coupling is left out, which can move the gradients at and beside Hf. In our tests it moved some heavy elements' by next to nothing, and Bi's in Bi₂Se₃ by over half.", "The gradients are those of the magnetic state, whose order, uneven filling of the orbitals or slight distortion can give a site a gradient or an asymmetry that the structure's symmetry forbids. Where it makes a site's atoms differ, the largest is given. An NQR line leaves out the hyperfine field of that order, which would split it.", "The remaining notes are on the crystal's structure and ground state.", "r²SCAN puts the magnetic metals Cr, Fe and Co too low in energy beside many of their compounds, so one that has been made can seem unstable, most of all where that element is among its competing phases.", "r²SCAN can give a metal moments that are too large, or that the real one lacks, and can choose the wrong order."], "caution": "Some of these results are doubtful; see the notes after them.", "values": {"sites": {"Hf1": {"Vzz_1e21_V_per_m2": 3.69, "asymmetry": 0.23, "isotope": "177Hf", "quadrupole_coupling_size_MHz": 301, "highest_NQR_line_MHz": 64.1}, "Hf2": {"Vzz_1e21_V_per_m2": 3.06, "asymmetry": 0.52, "isotope": "177Hf", "quadrupole_coupling_size_MHz": 249, "highest_NQR_line_MHz": 51.9}, "Fe": {"Vzz_1e21_V_per_m2": 0.61, "asymmetry": 0.3}, "Co": {"Vzz_1e21_V_per_m2": 1.15, "asymmetry": 0.28, "Vzz_axis": "at right angles to c", "isotope": "59Co", "quadrupole_coupling_size_MHz": 11.7, "highest_NQR_line_MHz": 2.49}}}, "structure": {"cell": {"a": 3.139, "c": 9.497}, "sites": [["Hf", "1a", 0, 0, 0], ["Hf", "2g", 0, 0, 0.3302], ["Fe", "2h", 0.5, 0.5, 0.167], ["Co", "1d", 0.5, 0.5, 0.5]], "relaxed_in": "r²SCAN", "starting_structure": "a calculated one from the Alexandria database"}, "ground_state": {"method": "r²SCAN", "program": "dft", "energy_above_hull_meV_per_atom": 46, "magnetic_order": "antiferromagnetic", "kind_of_order_is_decided_in_this_method": false}, "notes_on_the_results": {"notes": ["By Löwdin's projections, Co's d orbitals hold 7.80 electrons, and dxy + dx²−y² − (dxz + dyz)/2 − dz² is +0.01, with z along the axis of Vzz. These counts move charge from anions to cations, so they compare only between sites with like neighbours, and to about 0.03 electron. A positive imbalance makes Vzz more positive, but uneven p orbitals, which aren't counted, often outweigh it.", "At Hf1, Hf2 and Fe, a coarser mesh of k-points may change the gradient by up to a quarter, or by 0.04 × 10²¹ V/m² where it is small.", "The remaining notes are on the crystal's structure and ground state.", "The magnetic order is undecided, since the lowest states are too close to rank with confidence.", "In its magnetic order, a distortion strains the crystal by up to 0.9%, which is averaged out in the structure that is given."]}, "run_times": {"this_property": ["r²SCAN single point with electric field gradients, 2 runs (12 atoms, spin-polarised): 40 s (480 k-points) and 64 s (980 k-points) on 16 vCPUs (AMD EPYC).", "r²SCAN single point (12 atoms, 512 k-points, spin-polarised): 53 s on 16 vCPUs (AMD EPYC).", "Together these used 42 vCPU-minutes."]}}